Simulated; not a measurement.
{"series": "Capture at the (-1/-2) level of As on a cation's site, in several hosts", "what_changes": "the host", "about": "These values are gathered from the members' own records, and the series may have further members that aren't given here. A pair of members is compared in the methods that have both. The methods disagree on it if two put it in opposite orders, each by more than any stated margin, and it's otherwise too close to tell if one is within that margin. Signs are counted likewise. A percentage is null where the mean size is within the margin. Agreement between methods doesn't show that they're right.", "quantities": [{"quantity": "the level above the valence band, in eV", "methods_and_checks": ["DFT, in supercells of 120 to 224 sites, with the screened hybrid HSE06, r²SCAN with 1/ε∞ of exact exchange (DD-r²SCAN), the middle-range hybrid HISS and plain r²SCAN. Each has its own band edges and its own curves, along the line between the two charges' minima. A small v is a vacancy. HSE06's levels passed their lab check, missing 55 measured ones, mostly in Si, Ge and GaN, by 0.13 eV on average (10% of the gap), while HISS's and r²SCAN's failed it. HSE06's differences within a host missed by 0.14 eV, nearly their own mean size, its only three in oxides were about 0.4 eV too shallow, and no gate oxide or silicon nitride was checked."], "members": [{"member": "As_Al in wurtzite AlN", "note": "-1 is never the stable charge.", "HSE06": 4.49, "DD-r²SCAN": 5.02, "HISS": 4.96, "r²SCAN": 3.97}, {"member": "As_Si in β-Si₃N₄", "note": "-2 is never the stable charge. Its own record has further notes. In As_Si(-1), As has left its site. In As_Si(-2), As has left its site.", "HSE06": 5.01, "DD-r²SCAN": 5.54, "HISS": 5.6, "r²SCAN": 4.29}, {"member": "As_Al in α-Al₂O₃", "HSE06": 6.37, "DD-r²SCAN": 7.46, "HISS": 7.01, "r²SCAN": 5.65}], "agreement": {"margin": 0.03, "all methods": {"on_each_member's_sign": {"agree": 3, "disagree": 0}, "on_each_pair's_order": {"agree": 3, "disagree": 0}}, "DD-r²SCAN against HSE06": {"on_each_member's_sign": {"agree": 3, "disagree": 0}, "on_each_pair's_order": {"agree": 3, "disagree": 0}, "mean_difference": 0.717, "mean_absolute_difference_as_percent_of_the_mean_size": 13.5, "mean_absolute_difference_in_changes_between_members_as_percent_of_their_mean_size": 29.8}, "HISS against HSE06": {"on_each_member's_sign": {"agree": 3, "disagree": 0}, "on_each_pair's_order": {"agree": 3, "disagree": 0}, "mean_difference": 0.567, "mean_absolute_difference_as_percent_of_the_mean_size": 10.7, "mean_absolute_difference_in_changes_between_members_as_percent_of_their_mean_size": 9.0}, "r²SCAN against HSE06": {"on_each_member's_sign": {"agree": 3, "disagree": 0}, "on_each_pair's_order": {"agree": 3, "disagree": 0}, "mean_difference": -0.653, "mean_absolute_difference_as_percent_of_the_mean_size": 12.4, "mean_absolute_difference_in_changes_between_members_as_percent_of_their_mean_size": 10.6}}}, {"quantity": "the mean of the two charges' relaxation energies, in eV", "methods_and_checks": ["DFT, in supercells of 120 to 224 sites, with the screened hybrid HSE06, r²SCAN with 1/ε∞ of exact exchange (DD-r²SCAN), the middle-range hybrid HISS and plain r²SCAN. Each has its own band edges and its own curves, along the line between the two charges' minima. A small v is a vacancy. These missed their lab check: 20 in HSE06, mostly in GaN, were too large by 0.17 eV on average (53% of their mean), as an offset and not a factor, though changes within a host were good to 28%."], "members": [{"member": "As_Al in wurtzite AlN", "note": "-1 is never the stable charge.", "HSE06": 0.96, "DD-r²SCAN": 1.01, "HISS": 1.03, "r²SCAN": 0.93}, {"member": "As_Si in β-Si₃N₄", "note": "-2 is never the stable charge. Its own record has further notes. In As_Si(-1), As has left its site. In As_Si(-2), As has left its site.", "HSE06": 1.56, "DD-r²SCAN": 1.71, "HISS": 1.77, "r²SCAN": 1.5}, {"member": "As_Al in α-Al₂O₃", "HSE06": 1.61, "DD-r²SCAN": 1.68, "HISS": 1.69, "r²SCAN": 1.58}], "agreement": {"margin": 0.03, "all methods": {"on_each_member's_sign": {"agree": 3, "disagree": 0}, "on_each_pair's_order": {"agree": 2, "disagree": 1}}, "DD-r²SCAN against HSE06": {"on_each_member's_sign": {"agree": 3, "disagree": 0}, "on_each_pair's_order": {"agree": 2, "disagree": 0, "too_close_to_tell": 1}, "mean_difference": 0.09, "mean_absolute_difference_as_percent_of_the_mean_size": 6.5, "mean_absolute_difference_in_changes_between_members_as_percent_of_their_mean_size": 15.4}, "HISS against HSE06": {"on_each_member's_sign": {"agree": 3, "disagree": 0}, "on_each_pair's_order": {"agree": 2, "disagree": 1}, "mean_absolute_difference_as_percent_of_the_mean_size": 8.7, "mean_absolute_difference_in_changes_between_members_as_percent_of_their_mean_size": 21.5}, "r²SCAN against HSE06": {"on_each_member's_sign": {"agree": 3, "disagree": 0}, "on_each_pair's_order": {"agree": 3, "disagree": 0}, "mean_difference": -0.04, "mean_absolute_difference_as_percent_of_the_mean_size": 2.9, "mean_absolute_difference_in_changes_between_members_as_percent_of_their_mean_size": 4.6}}}, {"quantity": "the classical barrier to capturing an electron, in eV, where the level is in the gap and the curves give one under 2.5", "methods_and_checks": ["DFT, in supercells of 120 to 224 sites, with the screened hybrid HSE06, r²SCAN with 1/ε∞ of exact exchange (DD-r²SCAN), the middle-range hybrid HISS and plain r²SCAN. Each has its own band edges and its own curves, along the line between the two charges' minima. A small v is a vacancy. These missed their lab check: half of 16 in HSE06 were 0.12 to 2.3 eV where the measured activation energy is under 0.09, so a high one doesn't show that the real capture is slow."], "members": [{"member": "As_Al in wurtzite AlN", "note": "-1 is never the stable charge.", "HSE06": 0.0, "DD-r²SCAN": 0.07, "HISS": 0.07, "r²SCAN": 0.0}, {"member": "As_Si in β-Si₃N₄", "note": "-2 is never the stable charge. Its own record has further notes. In As_Si(-1), As has left its site. In As_Si(-2), As has left its site. HSE06's, DD-r²SCAN's, HISS's and r²SCAN's rest on an extended curve.", "DD-r²SCAN": 0.01, "HISS": 0.09}, {"member": "As_Al in α-Al₂O₃", "HSE06": 0.01, "r²SCAN": 0.0}]}]}